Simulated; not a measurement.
{"series": "interstitial H in a stack of amorphous SiO₂ on amorphous InGaZnO₄, by its depth at interface 1, amorphous InGaZnO₄ under amorphous SiO₂", "what_changes": "its depth, and with it the local bonds and strain, and the potential of any built-in field, which in a glass is an accident of this small cell", "about": "These values are gathered from the members' own records, and the series may have further members that aren't given here. A pair of members is compared in the methods that have both. The methods disagree on it if two put it in opposite orders, each by more than any stated margin, and it's otherwise too close to tell if one is within that margin. Signs are counted likewise. A percentage is null where the mean size is within the margin. Agreement between methods doesn't show that they're right.", "quantities": [{"quantity": "the formation energy of charge +1, in eV, with atoms exchanged with their elements and the Fermi level at the valence edge of amorphous InGaZnO₄", "methods_and_checks": ["Plane-wave PAW DFT, with waves that fade out about a cutoff of 510 eV and end at 561, the one k-point (¼, ¼, ¼) and 0.01 eV of Gaussian smearing. The meta-GGA r²SCAN and the screened hybrid HSE06 each relaxed all the atoms, at a fixed lattice. Each cell is a periodic stack of 200 to 350 atoms or so, and a charge's images are corrected for in a model of layered dielectrics. Each charge has the lowest form that a search found near that site with the charge kept at the defect. Where a level lies outside the stack's gap, one of its charges is only metastable, and may lie several eV over a form that gives its carrier to the bands. A layer's band edges are calculated apart, in the same functional on a k-mesh, and lined up by the potential at its inner atoms. They are the bulk material's, and lack a thin layer's confinement, though a monolayer's are those of the lone sheet. A crystal's have r²SCAN's shift from spin–orbit coupling, which nothing else has, and a glass's lie in the tails of its bands. Against 10 measured levels of dangling bonds at Si and SiC under SiO₂, HSE06 was 0.58 eV off on average (28% of the gap). That failed our check, as it did no better between like cases than predicting no change. On Si its +1/0 levels were on average 0.31 eV too low (28%), and its 0/−1 levels 0.13 eV too high (12%). On SiC those of a C adatom over a second-layer C, which may not be the measured centre, were 2.01 eV too high (62%). Against 46 measured levels of main-group defects in bulk crystals, placed in the middle of such stacks' channels, HSE06 gave a value for 43, and was 0.13 eV off on average (7% of the gap). That missed our marks, but beat predicting no change between like cases. Against 24 measured levels of transition metals placed likewise, HSE06 was 0.18 eV off on average (13% of the gap). That passed our check. Against 9 measured levels in insulators, which are less surely assigned, HSE06 gave a value for 7, and was 0.54 eV off on average (8% of the insulator's calculated gap), mostly too low. That missed our marks, but beat predicting no change between like cases. Against 36 measured valence offsets at insulators, HSE06 was 0.73 eV off on average (36% of their size), mostly too low. That missed our marks, but beat predicting no change between like cases. HSE06's isotropic hyperfine couplings were a median of 22% from 9 measured ones. That missed our marks, but beat predicting no change between like cases."], "members": [{"member": "6.0 Å into the amorphous InGaZnO₄ from interface 2, amorphous InGaZnO₄ over amorphous SiO₂ (started beside O231)", "note": "A cell of twice the area moves HSE06's energy of charge −1 by +0.17 eV, so the values aren't converged to better than that.", "HSE06": -3.25, "HISS": -3.85, "r²SCAN": -2.29}, {"member": "5.3 Å into the amorphous InGaZnO₄ from interface 1, amorphous InGaZnO₄ under amorphous SiO₂ (started beside O178)", "HSE06": -2.97, "HISS": -3.58, "r²SCAN": -2.0}, {"member": "3.5 Å into the amorphous InGaZnO₄ from interface 1, amorphous InGaZnO₄ under amorphous SiO₂ (started beside O130)", "HSE06": -3.35, "HISS": -3.86, "r²SCAN": -2.4}, {"member": "0.0 Å into the amorphous SiO₂ from interface 1, amorphous InGaZnO₄ under amorphous SiO₂ (started beside O176)", "HSE06": -3.37, "HISS": -4.0, "r²SCAN": -2.33}, {"member": "0.0 Å into the amorphous SiO₂ from interface 1, amorphous InGaZnO₄ under amorphous SiO₂ (started beside O123)", "HSE06": -3.37, "HISS": -4.0, "r²SCAN": -2.33}, {"member": "1.0 Å into the amorphous SiO₂ from interface 1, amorphous InGaZnO₄ under amorphous SiO₂ (started beside O105)", "note": "In HSE06 these atoms have left their sites in the clean stack, by up to 1.6 Å: in charge −1, O177. The energies and levels of such a charge include that rearrangement.", "HSE06": -2.46, "HISS": -2.99, "r²SCAN": -1.47}, {"member": "1.5 Å into the amorphous SiO₂ from interface 1, amorphous InGaZnO₄ under amorphous SiO₂ (started beside O207)", "note": "In charge −1 the atoms ended in different forms in HSE06 and r²SCAN, so part of their difference is one of structure. In HSE06's charge −1 the atoms that have moved or rebonded reach nearly or right across the cell, so that form may need its own periodic images. ", "HSE06": -3.99, "HISS": -4.56, "r²SCAN": -3.07}, {"member": "1.8 Å into the amorphous SiO₂ from interface 1, amorphous InGaZnO₄ under amorphous SiO₂ (started beside O238)", "note": "Its own record counts from the other face of amorphous InGaZnO₄, whose edge differs by -0.05 eV in HSE06.", "HSE06": -3.8, "HISS": -4.39, "r²SCAN": -2.87}], "agreement": {"margin": 0.05, "all methods": {"on_each_member's_sign": {"agree": 8, "disagree": 0}, "on_each_pair's_order": {"agree": 22, "disagree": 2, "too_close_to_tell": 4}}, "HISS against HSE06": {"on_each_member's_sign": {"agree": 8, "disagree": 0}, "on_each_pair's_order": {"agree": 24, "disagree": 0, "too_close_to_tell": 4}, "mean_difference": -0.584, "mean_absolute_difference_as_percent_of_the_mean_size": 17.6, "mean_absolute_difference_in_changes_between_members_as_percent_of_their_mean_size": 9.6}, "r²SCAN against HSE06": {"on_each_member's_sign": {"agree": 8, "disagree": 0}, "on_each_pair's_order": {"agree": 23, "disagree": 0, "too_close_to_tell": 5}, "mean_difference": 0.975, "mean_absolute_difference_as_percent_of_the_mean_size": 29.4, "mean_absolute_difference_in_changes_between_members_as_percent_of_their_mean_size": 10.0}}}, {"quantity": "the level +1/−1, in eV over the valence edge of amorphous InGaZnO₄", "methods_and_checks": ["Plane-wave PAW DFT, with waves that fade out about a cutoff of 510 eV and end at 561, the one k-point (¼, ¼, ¼) and 0.01 eV of Gaussian smearing. The meta-GGA r²SCAN and the screened hybrid HSE06 each relaxed all the atoms, at a fixed lattice. Each cell is a periodic stack of 200 to 350 atoms or so, and a charge's images are corrected for in a model of layered dielectrics. Each charge has the lowest form that a search found near that site with the charge kept at the defect. Where a level lies outside the stack's gap, one of its charges is only metastable, and may lie several eV over a form that gives its carrier to the bands. A layer's band edges are calculated apart, in the same functional on a k-mesh, and lined up by the potential at its inner atoms. They are the bulk material's, and lack a thin layer's confinement, though a monolayer's are those of the lone sheet. A crystal's have r²SCAN's shift from spin–orbit coupling, which nothing else has, and a glass's lie in the tails of its bands. Against 10 measured levels of dangling bonds at Si and SiC under SiO₂, HSE06 was 0.58 eV off on average (28% of the gap). That failed our check, as it did no better between like cases than predicting no change. On Si its +1/0 levels were on average 0.31 eV too low (28%), and its 0/−1 levels 0.13 eV too high (12%). On SiC those of a C adatom over a second-layer C, which may not be the measured centre, were 2.01 eV too high (62%). Against 46 measured levels of main-group defects in bulk crystals, placed in the middle of such stacks' channels, HSE06 gave a value for 43, and was 0.13 eV off on average (7% of the gap). That missed our marks, but beat predicting no change between like cases. Against 24 measured levels of transition metals placed likewise, HSE06 was 0.18 eV off on average (13% of the gap). That passed our check. Against 9 measured levels in insulators, which are less surely assigned, HSE06 gave a value for 7, and was 0.54 eV off on average (8% of the insulator's calculated gap), mostly too low. That missed our marks, but beat predicting no change between like cases. Against 36 measured valence offsets at insulators, HSE06 was 0.73 eV off on average (36% of their size), mostly too low. That missed our marks, but beat predicting no change between like cases. HSE06's isotropic hyperfine couplings were a median of 22% from 9 measured ones. That missed our marks, but beat predicting no change between like cases."], "members": [{"member": "in charge +1, 6.0 Å into the amorphous InGaZnO₄ from interface 2, amorphous InGaZnO₄ over amorphous SiO₂; in charge −1, 5.1 Å into the amorphous InGaZnO₄ from interface 1, amorphous InGaZnO₄ under amorphous SiO₂ (started beside O231)", "note": "A cell of twice the area moves HSE06's energy of charge −1 by +0.17 eV, so the values aren't converged to better than that.", "HSE06": 3.68, "HISS": 4.26, "TASK": 2.78, "r²SCAN": 2.69}, {"member": "in charge +1, 5.3 Å into the amorphous InGaZnO₄ from interface 1, amorphous InGaZnO₄ under amorphous SiO₂; in charge −1, 5.0 Å into the amorphous InGaZnO₄ from interface 1, amorphous InGaZnO₄ under amorphous SiO₂ (started beside O178)", "HSE06": 3.5, "HISS": 4.1, "TASK": 2.51, "r²SCAN": 2.51}, {"member": "in charge +1, 3.5 Å into the amorphous InGaZnO₄ from interface 1, amorphous InGaZnO₄ under amorphous SiO₂; in charge −1, 5.1 Å into the amorphous InGaZnO₄ from interface 1, amorphous InGaZnO₄ under amorphous SiO₂ (started beside O130)", "HSE06": 3.68, "HISS": 4.24, "TASK": 2.77, "r²SCAN": 2.71}, {"member": "in charge +1, 0.0 Å into the amorphous SiO₂ from interface 1, amorphous InGaZnO₄ under amorphous SiO₂; in charge −1, 1.8 Å into the amorphous InGaZnO₄ from interface 1, amorphous InGaZnO₄ under amorphous SiO₂ (started beside O123)", "HSE06": 3.77, "HISS": 4.43, "TASK": 2.76, "r²SCAN": 2.74}, {"member": "in charge +1, 0.0 Å into the amorphous SiO₂ from interface 1, amorphous InGaZnO₄ under amorphous SiO₂; in charge −1, 1.8 Å into the amorphous InGaZnO₄ from interface 1, amorphous InGaZnO₄ under amorphous SiO₂ (started beside O176)", "HSE06": 3.77, "HISS": 4.43, "TASK": 2.76, "r²SCAN": 2.74}, {"member": "in charge +1, 1.5 Å into the amorphous SiO₂ from interface 1, amorphous InGaZnO₄ under amorphous SiO₂; in charge −1, 0.9 Å into the amorphous InGaZnO₄ from interface 1, amorphous InGaZnO₄ under amorphous SiO₂ (started beside O207)", "note": "In charge −1 the atoms ended in different forms in HSE06 and r²SCAN, so part of their difference is one of structure. In HSE06's charge −1 the atoms that have moved or rebonded reach nearly or right across the cell, so that form may need its own periodic images. ", "HSE06": 4.28, "HISS": 4.87, "TASK": 3.38, "r²SCAN": 3.27}, {"member": "in charge +1, 1.0 Å into the amorphous SiO₂ from interface 1, amorphous InGaZnO₄ under amorphous SiO₂; in charge −1, 1.6 Å into the amorphous SiO₂ from interface 1, amorphous InGaZnO₄ under amorphous SiO₂ (started beside O105)", "note": "In HSE06 these atoms have left their sites in the clean stack, by up to 1.6 Å: in charge −1, O177. The energies and levels of such a charge include that rearrangement.", "HSE06": 3.5, "HISS": 4.01, "TASK": 2.79, "r²SCAN": 2.54}, {"member": "in charge +1, 1.8 Å into the amorphous SiO₂ from interface 1, amorphous InGaZnO₄ under amorphous SiO₂; in charge −1, 4.2 Å into the amorphous SiO₂ from interface 1, amorphous InGaZnO₄ under amorphous SiO₂ (started beside O238)", "note": "Its own record counts from the other face of amorphous InGaZnO₄, whose edge differs by -0.05 eV in HSE06.", "HSE06": 4.6}]}, {"quantity": "the formation energy of charge −1, in eV, with atoms exchanged with their elements and the Fermi level at the valence edge of amorphous InGaZnO₄", "methods_and_checks": ["Plane-wave PAW DFT, with waves that fade out about a cutoff of 510 eV and end at 561, the one k-point (¼, ¼, ¼) and 0.01 eV of Gaussian smearing. The meta-GGA r²SCAN and the screened hybrid HSE06 each relaxed all the atoms, at a fixed lattice. Each cell is a periodic stack of 200 to 350 atoms or so, and a charge's images are corrected for in a model of layered dielectrics. Each charge has the lowest form that a search found near that site with the charge kept at the defect. Where a level lies outside the stack's gap, one of its charges is only metastable, and may lie several eV over a form that gives its carrier to the bands. A layer's band edges are calculated apart, in the same functional on a k-mesh, and lined up by the potential at its inner atoms. They are the bulk material's, and lack a thin layer's confinement, though a monolayer's are those of the lone sheet. A crystal's have r²SCAN's shift from spin–orbit coupling, which nothing else has, and a glass's lie in the tails of its bands. Against 10 measured levels of dangling bonds at Si and SiC under SiO₂, HSE06 was 0.58 eV off on average (28% of the gap). That failed our check, as it did no better between like cases than predicting no change. On Si its +1/0 levels were on average 0.31 eV too low (28%), and its 0/−1 levels 0.13 eV too high (12%). On SiC those of a C adatom over a second-layer C, which may not be the measured centre, were 2.01 eV too high (62%). Against 46 measured levels of main-group defects in bulk crystals, placed in the middle of such stacks' channels, HSE06 gave a value for 43, and was 0.13 eV off on average (7% of the gap). That missed our marks, but beat predicting no change between like cases. Against 24 measured levels of transition metals placed likewise, HSE06 was 0.18 eV off on average (13% of the gap). That passed our check. Against 9 measured levels in insulators, which are less surely assigned, HSE06 gave a value for 7, and was 0.54 eV off on average (8% of the insulator's calculated gap), mostly too low. That missed our marks, but beat predicting no change between like cases. Against 36 measured valence offsets at insulators, HSE06 was 0.73 eV off on average (36% of their size), mostly too low. That missed our marks, but beat predicting no change between like cases. HSE06's isotropic hyperfine couplings were a median of 22% from 9 measured ones. That missed our marks, but beat predicting no change between like cases."], "members": [{"member": "5.1 Å into the amorphous InGaZnO₄ from interface 1, amorphous InGaZnO₄ under amorphous SiO₂ (started beside O231)", "note": "A cell of twice the area moves HSE06's energy of charge −1 by +0.17 eV, so the values aren't converged to better than that.", "HSE06": 4.1, "HISS": 4.66, "r²SCAN": 3.09}, {"member": "5.1 Å into the amorphous InGaZnO₄ from interface 1, amorphous InGaZnO₄ under amorphous SiO₂ (started beside O130)", "HSE06": 4.01, "HISS": 4.61, "r²SCAN": 3.02}, {"member": "5.0 Å into the amorphous InGaZnO₄ from interface 1, amorphous InGaZnO₄ under amorphous SiO₂ (started beside O178)", "HSE06": 4.02, "HISS": 4.62, "r²SCAN": 3.03}, {"member": "1.8 Å into the amorphous InGaZnO₄ from interface 1, amorphous InGaZnO₄ under amorphous SiO₂ (started beside O123)", "HSE06": 4.18, "HISS": 4.85, "r²SCAN": 3.15}, {"member": "1.8 Å into the amorphous InGaZnO₄ from interface 1, amorphous InGaZnO₄ under amorphous SiO₂ (started beside O176)", "HSE06": 4.18, "HISS": 4.85, "r²SCAN": 3.15}, {"member": "0.9 Å into the amorphous InGaZnO₄ from interface 1, amorphous InGaZnO₄ under amorphous SiO₂ (started beside O207)", "note": "In charge −1 the atoms ended in different forms in HSE06 and r²SCAN, so part of their difference is one of structure. In HSE06's charge −1 the atoms that have moved or rebonded reach nearly or right across the cell, so that form may need its own periodic images. ", "HSE06": 4.57, "HISS": 5.18, "r²SCAN": 3.47}, {"member": "1.6 Å into the amorphous SiO₂ from interface 1, amorphous InGaZnO₄ under amorphous SiO₂ (started beside O105)", "note": "In HSE06 these atoms have left their sites in the clean stack, by up to 1.6 Å: in charge −1, O177. The energies and levels of such a charge include that rearrangement.", "HSE06": 4.54, "HISS": 5.04, "r²SCAN": 3.61}, {"member": "4.2 Å into the amorphous SiO₂ from interface 1, amorphous InGaZnO₄ under amorphous SiO₂ (started beside O238)", "note": "Its own record counts from the other face of amorphous InGaZnO₄, whose edge differs by -0.05 eV in HSE06."}]}, {"quantity": "the level 0/−1, in eV over the valence edge of amorphous InGaZnO₄", "methods_and_checks": ["Plane-wave PAW DFT, with waves that fade out about a cutoff of 510 eV and end at 561, the one k-point (¼, ¼, ¼) and 0.01 eV of Gaussian smearing. The meta-GGA r²SCAN and the screened hybrid HSE06 each relaxed all the atoms, at a fixed lattice. Each cell is a periodic stack of 200 to 350 atoms or so, and a charge's images are corrected for in a model of layered dielectrics. Each charge has the lowest form that a search found near that site with the charge kept at the defect. Where a level lies outside the stack's gap, one of its charges is only metastable, and may lie several eV over a form that gives its carrier to the bands. A layer's band edges are calculated apart, in the same functional on a k-mesh, and lined up by the potential at its inner atoms. They are the bulk material's, and lack a thin layer's confinement, though a monolayer's are those of the lone sheet. A crystal's have r²SCAN's shift from spin–orbit coupling, which nothing else has, and a glass's lie in the tails of its bands. Against 10 measured levels of dangling bonds at Si and SiC under SiO₂, HSE06 was 0.58 eV off on average (28% of the gap). That failed our check, as it did no better between like cases than predicting no change. On Si its +1/0 levels were on average 0.31 eV too low (28%), and its 0/−1 levels 0.13 eV too high (12%). On SiC those of a C adatom over a second-layer C, which may not be the measured centre, were 2.01 eV too high (62%). Against 46 measured levels of main-group defects in bulk crystals, placed in the middle of such stacks' channels, HSE06 gave a value for 43, and was 0.13 eV off on average (7% of the gap). That missed our marks, but beat predicting no change between like cases. Against 24 measured levels of transition metals placed likewise, HSE06 was 0.18 eV off on average (13% of the gap). That passed our check. Against 9 measured levels in insulators, which are less surely assigned, HSE06 gave a value for 7, and was 0.54 eV off on average (8% of the insulator's calculated gap), mostly too low. That missed our marks, but beat predicting no change between like cases. Against 36 measured valence offsets at insulators, HSE06 was 0.73 eV off on average (36% of their size), mostly too low. That missed our marks, but beat predicting no change between like cases. HSE06's isotropic hyperfine couplings were a median of 22% from 9 measured ones. That missed our marks, but beat predicting no change between like cases."], "members": [{"member": "in charge 0, 1.0 Å into the amorphous InGaZnO₄ from interface 1, amorphous InGaZnO₄ under amorphous SiO₂; in charge −1, 1.8 Å into the amorphous InGaZnO₄ from interface 1, amorphous InGaZnO₄ under amorphous SiO₂ (started beside O123)", "note": "In HSE06 these two charges are never the lowest together.", "HSE06": 1.68, "HISS": 2.28, "TASK": 0.73, "r²SCAN": 0.84}, {"member": "in charge 0, 0.9 Å into the amorphous InGaZnO₄ from interface 1, amorphous InGaZnO₄ under amorphous SiO₂; in charge −1, 1.8 Å into the amorphous InGaZnO₄ from interface 1, amorphous InGaZnO₄ under amorphous SiO₂ (started beside O176)", "note": "In HSE06 these two charges are never the lowest together.", "HSE06": 1.68, "HISS": 2.28, "TASK": 0.73, "r²SCAN": 0.84}, {"member": "in charge 0, 5.7 Å into the amorphous SiO₂ from interface 1, amorphous InGaZnO₄ under amorphous SiO₂; in charge −1, 1.6 Å into the amorphous SiO₂ from interface 1, amorphous InGaZnO₄ under amorphous SiO₂ (started beside O105)", "note": "In HSE06 these two charges are never the lowest together. In HSE06 these atoms have left their sites in the clean stack, by up to 1.6 Å: in charge −1, O177. The energies and levels of such a charge include that rearrangement.", "HSE06": 2.26, "HISS": 2.77, "TASK": 1.87, "r²SCAN": 1.35}, {"member": "in charge 0, 6.0 Å into the amorphous SiO₂ from interface 2, amorphous InGaZnO₄ over amorphous SiO₂; in charge −1, 4.2 Å into the amorphous SiO₂ from interface 1, amorphous InGaZnO₄ under amorphous SiO₂ (started beside O238)", "note": "In HSE06 these two charges are never the lowest together. Its own record counts from the other face of amorphous InGaZnO₄, whose edge differs by -0.05 eV in HSE06."}]}, {"quantity": "the formation energy of charge 0, in eV, with atoms exchanged with their elements", "methods_and_checks": ["Plane-wave PAW DFT, with waves that fade out about a cutoff of 510 eV and end at 561, the one k-point (¼, ¼, ¼) and 0.01 eV of Gaussian smearing. The meta-GGA r²SCAN and the screened hybrid HSE06 each relaxed all the atoms, at a fixed lattice. Each cell is a periodic stack of 200 to 350 atoms or so, and a charge's images are corrected for in a model of layered dielectrics. Each charge has the lowest form that a search found near that site with the charge kept at the defect. Where a level lies outside the stack's gap, one of its charges is only metastable, and may lie several eV over a form that gives its carrier to the bands. A layer's band edges are calculated apart, in the same functional on a k-mesh, and lined up by the potential at its inner atoms. They are the bulk material's, and lack a thin layer's confinement, though a monolayer's are those of the lone sheet. A crystal's have r²SCAN's shift from spin–orbit coupling, which nothing else has, and a glass's lie in the tails of its bands. Against 10 measured levels of dangling bonds at Si and SiC under SiO₂, HSE06 was 0.58 eV off on average (28% of the gap). That failed our check, as it did no better between like cases than predicting no change. On Si its +1/0 levels were on average 0.31 eV too low (28%), and its 0/−1 levels 0.13 eV too high (12%). On SiC those of a C adatom over a second-layer C, which may not be the measured centre, were 2.01 eV too high (62%). Against 46 measured levels of main-group defects in bulk crystals, placed in the middle of such stacks' channels, HSE06 gave a value for 43, and was 0.13 eV off on average (7% of the gap). That missed our marks, but beat predicting no change between like cases. Against 24 measured levels of transition metals placed likewise, HSE06 was 0.18 eV off on average (13% of the gap). That passed our check. Against 9 measured levels in insulators, which are less surely assigned, HSE06 gave a value for 7, and was 0.54 eV off on average (8% of the insulator's calculated gap), mostly too low. That missed our marks, but beat predicting no change between like cases. Against 36 measured valence offsets at insulators, HSE06 was 0.73 eV off on average (36% of their size), mostly too low. That missed our marks, but beat predicting no change between like cases. HSE06's isotropic hyperfine couplings were a median of 22% from 9 measured ones. That missed our marks, but beat predicting no change between like cases."], "members": [{"member": "1.0 Å into the amorphous InGaZnO₄ from interface 1, amorphous InGaZnO₄ under amorphous SiO₂ (started beside O123)", "HSE06": 2.5, "HISS": 2.57, "r²SCAN": 2.31}, {"member": "0.9 Å into the amorphous InGaZnO₄ from interface 1, amorphous InGaZnO₄ under amorphous SiO₂ (started beside O176)", "HSE06": 2.5, "HISS": 2.57, "r²SCAN": 2.31}, {"member": "5.7 Å into the amorphous SiO₂ from interface 1, amorphous InGaZnO₄ under amorphous SiO₂ (started beside O105)", "note": "In HSE06 these atoms have left their sites in the clean stack, by up to 1.6 Å: in charge −1, O177. The energies and levels of such a charge include that rearrangement.", "HSE06": 2.28, "HISS": 2.27, "r²SCAN": 2.26}, {"member": "6.0 Å into the amorphous SiO₂ from interface 2, amorphous InGaZnO₄ over amorphous SiO₂ (started beside O238)", "note": "Its own record counts from the other face of amorphous InGaZnO₄, whose edge differs by -0.05 eV in HSE06.", "HSE06": 2.35, "HISS": 2.33, "r²SCAN": 2.28}], "agreement": {"margin": 0.05, "all methods": {"on_each_member's_sign": {"agree": 4, "disagree": 0}, "on_each_pair's_order": {"agree": 0, "disagree": 0, "too_close_to_tell": 6}}, "HISS against HSE06": {"on_each_member's_sign": {"agree": 4, "disagree": 0}, "on_each_pair's_order": {"agree": 5, "disagree": 0, "too_close_to_tell": 1}, "mean_difference": 0.0275, "mean_absolute_difference_as_percent_of_the_mean_size": 1.8, "mean_absolute_difference_in_changes_between_members_as_percent_of_their_mean_size": 43.2}, "r²SCAN against HSE06": {"on_each_member's_sign": {"agree": 4, "disagree": 0}, "on_each_pair's_order": {"agree": 0, "disagree": 0, "too_close_to_tell": 6}, "mean_difference": -0.118, "mean_absolute_difference_as_percent_of_the_mean_size": 4.9, "mean_absolute_difference_in_changes_between_members_as_percent_of_their_mean_size": 77.8}}}, {"quantity": "the level +1/0, in eV over the valence edge of amorphous InGaZnO₄", "methods_and_checks": ["Plane-wave PAW DFT, with waves that fade out about a cutoff of 510 eV and end at 561, the one k-point (¼, ¼, ¼) and 0.01 eV of Gaussian smearing. The meta-GGA r²SCAN and the screened hybrid HSE06 each relaxed all the atoms, at a fixed lattice. Each cell is a periodic stack of 200 to 350 atoms or so, and a charge's images are corrected for in a model of layered dielectrics. Each charge has the lowest form that a search found near that site with the charge kept at the defect. Where a level lies outside the stack's gap, one of its charges is only metastable, and may lie several eV over a form that gives its carrier to the bands. A layer's band edges are calculated apart, in the same functional on a k-mesh, and lined up by the potential at its inner atoms. They are the bulk material's, and lack a thin layer's confinement, though a monolayer's are those of the lone sheet. A crystal's have r²SCAN's shift from spin–orbit coupling, which nothing else has, and a glass's lie in the tails of its bands. Against 10 measured levels of dangling bonds at Si and SiC under SiO₂, HSE06 was 0.58 eV off on average (28% of the gap). That failed our check, as it did no better between like cases than predicting no change. On Si its +1/0 levels were on average 0.31 eV too low (28%), and its 0/−1 levels 0.13 eV too high (12%). On SiC those of a C adatom over a second-layer C, which may not be the measured centre, were 2.01 eV too high (62%). Against 46 measured levels of main-group defects in bulk crystals, placed in the middle of such stacks' channels, HSE06 gave a value for 43, and was 0.13 eV off on average (7% of the gap). That missed our marks, but beat predicting no change between like cases. Against 24 measured levels of transition metals placed likewise, HSE06 was 0.18 eV off on average (13% of the gap). That passed our check. Against 9 measured levels in insulators, which are less surely assigned, HSE06 gave a value for 7, and was 0.54 eV off on average (8% of the insulator's calculated gap), mostly too low. That missed our marks, but beat predicting no change between like cases. Against 36 measured valence offsets at insulators, HSE06 was 0.73 eV off on average (36% of their size), mostly too low. That missed our marks, but beat predicting no change between like cases. HSE06's isotropic hyperfine couplings were a median of 22% from 9 measured ones. That missed our marks, but beat predicting no change between like cases."], "members": [{"member": "in charge +1, 0.0 Å into the amorphous SiO₂ from interface 1, amorphous InGaZnO₄ under amorphous SiO₂; in charge 0, 1.0 Å into the amorphous InGaZnO₄ from interface 1, amorphous InGaZnO₄ under amorphous SiO₂ (started beside O123)", "note": "In HSE06 these two charges are never the lowest together.", "HSE06": 5.87, "HISS": 6.57, "TASK": 4.78, "r²SCAN": 4.64}, {"member": "in charge +1, 0.0 Å into the amorphous SiO₂ from interface 1, amorphous InGaZnO₄ under amorphous SiO₂; in charge 0, 0.9 Å into the amorphous InGaZnO₄ from interface 1, amorphous InGaZnO₄ under amorphous SiO₂ (started beside O176)", "note": "In HSE06 these two charges are never the lowest together.", "HSE06": 5.87, "HISS": 6.58, "TASK": 4.79, "r²SCAN": 4.64}, {"member": "in charge +1, 1.0 Å into the amorphous SiO₂ from interface 1, amorphous InGaZnO₄ under amorphous SiO₂; in charge 0, 5.7 Å into the amorphous SiO₂ from interface 1, amorphous InGaZnO₄ under amorphous SiO₂ (started beside O105)", "note": "In HSE06 these two charges are never the lowest together. In HSE06 these atoms have left their sites in the clean stack, by up to 1.6 Å: in charge −1, O177. The energies and levels of such a charge include that rearrangement.", "HSE06": 4.74, "HISS": 5.26, "r²SCAN": 3.73}, {"member": "in charge +1, 1.8 Å into the amorphous SiO₂ from interface 1, amorphous InGaZnO₄ under amorphous SiO₂; in charge 0, 6.0 Å into the amorphous SiO₂ from interface 2, amorphous InGaZnO₄ over amorphous SiO₂ (started beside O238)", "note": "In HSE06 these two charges are never the lowest together. Its own record counts from the other face of amorphous InGaZnO₄, whose edge differs by -0.05 eV in HSE06.", "HSE06": 6.15, "HISS": 6.72, "TASK": 5.2, "r²SCAN": 5.15}]}]}